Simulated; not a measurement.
{"material": "amorphous Zr₈₂La₁₈ oxynitride with 42% N", "family": "amorphous high-κ oxides", "design": {"base": "Zr", "second": "La", "second_percent": 18, "third": null, "third_percent": 0, "fourth": null, "fourth_percent": 0, "nitrogen": 42}, "nominal_atomic_percent": {"La": 6.98, "N": 25.71, "O": 35.51, "Zr": 31.8}, "method": "One cell of this glass, which learned potentials quenched from the melt and DFT then relaxed. One cell's values scatter about the glass's. Springs kept the hot anions from pairing. So fast a quench leaves more disorder than a real glass has, and the composition may really crystallise or unmix. VASP then calculated the cells in r²SCAN+rVV10 at one k-point, without spin. A cell counts as relaxed if no force is over 0.15 eV/Å. A learned potential proposes how the ions follow a strain or a field, and directions in which it slides are pinned. That can leave one cell's modulus a fifth too high. The moduli are Voigt's averages, an upper bound. Neighbours are counted within 1.32 times the cation's usual distance to its three nearest anions, and their means are over the cations. The mean bond length averages each kind of bond's median. The formation energy is from the elements' crystals and molecules, whose runs had their own cutoff and k-meshes, with no correction. The electrons' responses are plain r²SCAN's. The spectrum is of independent electrons on a finer mesh, with the empty bands raised by HSE06's shift. Tauc's line is fitted where α is 30,000 to 200,000 per cm, and no gap is given where it ends well below the cells' lowest transitions. The index is at 633 nm, from ε∞ in a finite field, with that spectrum's dispersion.", "check_against_measurements": {"summary": "Against measurements on dense films and bulk glasses of oxides and oxynitrides, this method's mean error, and its root-mean-square error in a change, were: density 1% low and 5% (45 cases); Young's modulus 18% low and 21% (29 cases); index 1% high and 3% (34 cases); dielectric constant κ 3% low and 37% (76 cases); Tauc gap 13% low and 23% (31 cases, and 1 with no value). Over amorphous materials of all sorts, they were 1% high and 2% for 50 bond lengths, and 1% high and 13% for 53 coordination numbers. No formation energy or thermal conductivity was compared.", "properties": {"density": {"bar": "met", "least_change_taken_as_resolved": "12%"}, "Young's modulus": {"bar": "missed, with an error in a change of 21% (23% among films), against a bar of 11% and 64% for predicting no change", "least_change_taken_as_resolved": "26%"}, "refractive index": {"bar": "missed, with an error in a change of 4.1% among films, against a bar of 3.5% and 19% for predicting no change", "least_change_taken_as_resolved": "7%"}, "dielectric constant κ": {"bar": "missed, with an error in a change of 37% (45% among films), against a bar of 15% and 90% for predicting no change", "least_change_taken_as_resolved": "57%"}, "Tauc gap": {"bar": "missed, with an error in a change of 23%, against a bar of 9% and 39% for predicting no change", "least_change_taken_as_resolved": "26%"}, "mean bond length": {"bar": "missed, with an error in a change of 2.7% among films, against a bar of 2% and 22% for predicting no change", "least_change_taken_as_resolved": "4%"}, "mean coordination number": {"bar": "missed, with an error in a change of 13% (15% among films), against a bar of 10% and 69% for predicting no change", "least_change_taken_as_resolved": "17%"}}}, "known_limit": "In the comparison with measurements, five of nine films with much La or Zr had a calculated κ of 1.6 to 1.8 times the measured one, though two of LaLuO₃ had a third too little. So a rise in κ that comes from adding either may not be real.", "atoms_in_the_cell": {"La": 7, "N": 25, "O": 35, "Zr": 31}, "density_g_per_cm3": 5.663, "youngs_modulus_gpa": 128.525, "mean_coordination": 5.947, "mean_bond_length_angstrom": 2.224, "formation_energy_ev_per_atom": -2.788, "static_dielectric_constant": 27.78, "refractive_index": 2.485, "tauc_gap_ev": 3.259, "bulk_modulus_gpa": 112.975, "shear_modulus_gpa": 49.041, "electronic_dielectric_constant": 5.766, "hse06_gap_between_levels_at_gamma_ev": 3.26, "failures": [], "structure_from_the_learned_potential": {"cubic_cell_side_angstrom": 11.132, "positions_angstrom": {"La": [[8.822, 1.587, 1.334], [0.142, 7.296, 0.037], [3.6, 8.499, 0.683], [3.608, 5.089, 9.766], [2.279, 2.382, 7.088], [2.296, 8.576, 8.082], [9.62, 2.352, 8.282]], "N": [[10.199, 9.318, 10.642], [8.727, 8.038, 7.522], [6.181, 7.085, 7.367], [0.153, 1.991, 6.386], [4.527, 10.924, 0.464], [6.616, 10.314, 6.842], [1.554, 8.927, 2.186], [4.384, 0.398, 3.349], [9.817, 0.271, 4.746], [0.513, 3.432, 9.248], [5.725, 4.136, 10.992], [1.968, 9.766, 10.524], [9.907, 5.975, 9.859], [7.616, 1.67, 10.363], [7.357, 10.054, 4.233], [9.646, 7.82, 2.187], [4.113, 3.16, 2.469], [7.464, 9.486, 9.983], [5.905, 4.2, 4.5], [1.696, 0.617, 2.317], [8.83, 7.88, 4.84], [5.108, 1.199, 9.029], [1.978, 3.593, 4.663], [7.707, 5.202, 1.8], [9.352, 0.134, 7.538]], "O": [[4.353, 6.09, 2.116], [7.994, 4.1, 9.039], [6.143, 7.22, 4.494], [0.709, 3.283, 2.324], [3.227, 8.842, 5.156], [3.815, 6.175, 5.8], [7.289, 6.605, 9.932], [6.989, 1.757, 4.141], [0.115, 9.0, 4.767], [1.146, 6.906, 7.015], [4.359, 8.947, 2.813], [4.451, 1.638, 6.105], [8.87, 5.286, 4.046], [1.72, 6.643, 9.591], [2.513, 1.761, 10.855], [9.806, 3.766, 0.642], [5.127, 4.182, 8.001], [10.066, 5.587, 7.142], [2.289, 4.414, 0.494], [2.221, 4.646, 7.514], [6.892, 8.349, 1.862], [2.701, 11.122, 7.837], [4.585, 9.634, 8.9], [0.07, 9.238, 7.543], [1.669, 0.375, 5.025], [2.37, 6.337, 3.678], [4.475, 7.191, 10.047], [0.479, 5.819, 2.006], [9.659, 2.865, 3.585], [8.044, 2.407, 6.482], [7.25, 10.932, 1.269], [7.589, 4.998, 6.439], [0.116, 6.198, 4.797], [10.853, 1.197, 0.137], [9.748, 10.556, 1.895]], "Zr": [[6.052, 8.07, 9.135], [10.031, 4.589, 2.539], [6.347, 0.057, 10.431], [2.384, 4.523, 2.55], [2.589, 10.274, 3.686], [5.622, 4.596, 1.871], [7.167, 8.455, 5.966], [5.999, 10.228, 2.748], [8.521, 9.218, 0.749], [8.274, 6.059, 8.071], [7.89, 3.666, 4.863], [7.956, 0.489, 5.773], [5.02, 2.279, 4.287], [4.869, 0.052, 7.362], [3.226, 0.14, 9.904], [0.395, 5.378, 8.541], [0.777, 2.963, 0.024], [4.138, 7.365, 4.101], [7.884, 6.962, 3.129], [9.316, 9.599, 8.747], [9.398, 9.666, 3.782], [6.27, 2.995, 9.412], [3.505, 1.306, 1.639], [10.404, 7.576, 6.243], [0.571, 2.053, 4.192], [0.601, 10.538, 0.853], [8.253, 5.071, 10.895], [0.459, 7.511, 3.25], [11.07, 11.02, 6.296], [1.879, 5.474, 5.625], [5.578, 5.294, 6.389]]}}, "structure_relaxed_by_dft": {"cubic_cell_side_angstrom": 11.137, "positions_angstrom": {"La": [[8.837, 1.586, 1.372], [0.18, 7.322, 0.026], [3.605, 8.485, 0.687], [3.602, 5.073, 9.76], [2.299, 2.382, 7.105], [2.325, 8.582, 8.041], [9.627, 2.35, 8.3]], "N": [[10.202, 9.331, 10.639], [8.743, 8.04, 7.52], [6.202, 7.075, 7.391], [0.165, 2.003, 6.369], [4.545, 10.884, 0.453], [6.629, 10.324, 6.813], [1.54, 8.951, 2.182], [4.394, 0.411, 3.325], [9.811, 0.257, 4.745], [0.519, 3.427, 9.251], [5.723, 4.141, 10.995], [1.961, 9.736, 10.525], [9.924, 5.976, 9.862], [7.631, 1.699, 10.395], [7.364, 10.058, 4.198], [9.629, 7.807, 2.177], [4.125, 3.169, 2.46], [7.464, 9.498, 9.976], [5.887, 4.219, 4.515], [1.705, 0.628, 2.329], [8.827, 7.897, 4.84], [5.126, 1.181, 9.029], [2.026, 3.591, 4.665], [7.707, 5.195, 1.797], [9.369, 0.136, 7.528]], "O": [[4.314, 6.094, 2.14], [7.99, 4.103, 9.04], [6.129, 7.22, 4.523], [0.718, 3.305, 2.344], [3.209, 8.871, 5.218], [3.806, 6.201, 5.843], [7.331, 6.629, 9.965], [7.001, 1.788, 4.133], [0.112, 8.993, 4.768], [1.14, 6.905, 7.007], [4.323, 8.963, 2.857], [4.457, 1.62, 6.103], [8.842, 5.312, 4.044], [1.722, 6.639, 9.581], [2.488, 1.704, 10.869], [9.831, 3.791, 0.655], [5.096, 4.164, 7.997], [10.067, 5.569, 7.14], [2.302, 4.394, 0.491], [2.217, 4.647, 7.522], [6.857, 8.341, 1.83], [2.69, 11.121, 7.849], [4.567, 9.593, 8.848], [0.079, 9.245, 7.526], [1.672, 0.385, 5.034], [2.359, 6.358, 3.709], [4.481, 7.169, 10.078], [0.496, 5.839, 1.992], [9.665, 2.883, 3.595], [8.054, 2.406, 6.494], [7.272, 10.932, 1.262], [7.587, 4.993, 6.457], [0.1, 6.183, 4.783], [10.85, 1.215, 0.161], [9.77, 10.548, 1.882]], "Zr": [[6.048, 8.055, 9.156], [10.039, 4.611, 2.559], [6.377, 0.072, 10.441], [2.402, 4.542, 2.562], [2.612, 10.298, 3.688], [5.619, 4.622, 1.859], [7.173, 8.448, 5.979], [5.994, 10.216, 2.723], [8.525, 9.204, 0.734], [8.29, 6.063, 8.089], [7.891, 3.686, 4.876], [7.961, 0.505, 5.761], [5.021, 2.295, 4.291], [4.87, 0.032, 7.354], [3.22, 0.104, 9.906], [0.386, 5.384, 8.546], [0.767, 2.982, 0.04], [4.122, 7.383, 4.148], [7.871, 6.975, 3.12], [9.31, 9.604, 8.742], [9.394, 9.679, 3.76], [6.269, 2.997, 9.406], [3.513, 1.322, 1.637], [10.412, 7.582, 6.238], [0.597, 2.069, 4.2], [0.61, 10.558, 0.85], [8.256, 5.056, 10.908], [0.469, 7.521, 3.249], [11.082, 11.024, 6.281], [1.877, 5.474, 5.637], [5.577, 5.297, 6.393]]}}, "run_times": ["melt and quench on the learned potential PET-MAD-S 1.6 (with VASP's single points, to correct its pressure), 6 runs (98 to 103 atoms): 8,454 to 13,068 s each on 4 vCPUs (AMD EPYC).", "r²SCAN+rVV10 relaxation in VASP, 6 runs (98 to 103 atoms): 488 to 2,597 s each on 16 vCPUs (AMD EPYC, Intel Xeon).", "r²SCAN response to a field in VASP, 4 runs (98 to 103 atoms): 1,945 to 4,017 s each on 16 vCPUs (AMD EPYC, Intel Xeon).", "r²SCAN+rVV10 force constants in VASP, 4 runs (98 to 103 atoms): 690 to 1,187 s each on 16 vCPUs (AMD EPYC).", "r²SCAN+rVV10 elastic constants in VASP, 6 runs (98 to 103 atoms): 1,160 to 2,022 s each on 16 vCPUs (AMD EPYC, Intel Xeon).", "HSE06 levels in VASP, 4 runs (98 to 103 atoms): 486 to 554 s each on 16 vCPUs (AMD EPYC, Intel Xeon).", "r²SCAN optical spectrum in VASP, 4 runs (98 to 103 atoms): 925 to 1,694 s each on 16 vCPUs (AMD EPYC)."]}